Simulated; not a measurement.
{"formula": "Li10B14O25Cl2", "space_group": "F23", "property": "phonon spectrum", "method": {"name": "harmonic phonons by finite displacements in r²SCAN", "program": "The DFT code for the forces and phonopy 4.13 for the interpolation, with our own scripts for the force constants and sums", "known_error": "In our tests of r²SCAN on insulators without moments, the highest optical frequency at Γ, without any longitudinal shift, was typically 1.3% from the measured one (91 crystals) and the entropy at 298 K 1.2% (62), with nine in ten within about 6 and 4%, but one soft polar mode was 30% too low."}, "notes": ["The force constants are from frozen waves at 3 distinct wavevectors, on a superlattice that is at least 17 Å across.", "The LO–TO splitting is from Born charges and ε∞ found by perturbation theory with r²SCAN.", "The optical frequencies at Γ are without the shift of the longitudinal modes.", "The sums over the modes are given whether or not the crystal survives to each temperature, and leave out anharmonicity and thermal expansion.", "An instability between the calculated wavevectors could be missed, as could a weak one to a uniform strain.", "The Debye temperature is that of a Debye spectrum with the same mean frequency, and can lie far from the usual one, which rests on the sound waves.", "The dispersion's lines are in the reciprocal axes of the conventional cell, and run from Γ up to the wave that doubles the primitive cell. A point with * is interpolated, which is least sure for the lowest branches, and can make a real mode imaginary. At ζ = 0 the longitudinal modes have their shift for that direction. Only the lowest and the highest modes are listed, and … stands for the rest.", "The remaining notes are on the crystal's structure and ground state.", "The gap in r²SCAN is typically 20 to 30% too narrow, by our tests."], "structure": {"cell": {"a": 12.093}, "sites": [["Li", "16e", 0.1153, 0.1153, 0.1153], ["Li", "24f", 0.2929, 0, 0], ["B", "16e", 0.3309, 0.3309, 0.3309], ["B", "16e", 0.8507, 0.8507, 0.8507], ["B", "24g", 0.5007, 0.25, 0.25], ["O", "4c", 0.25, 0.25, 0.25], ["O", "48h", 0.0677, 0.1507, 0.7719], ["O", "48h", 0.0702, 0.2316, 0.3477], ["Cl", "4a", 0, 0, 0], ["Cl", "4b", 0.5, 0.5, 0.5]], "relaxed_in": "r²SCAN", "starting_structure": "a calculated one from the Materials Project"}, "values": {"has_imaginary_modes": false, "highest_frequency_cm-1": 1425, "optical_frequencies_at_gamma_cm-1": [130, 130, 130, 157, 157, 157, 167, 167, 167, 179, 179, 183, 183, 183, 196, 196, 196, 198, 198, 198, 227, 227, 227, 257, 257, 257, 276, 276, 278, 278, 278, 317, 326, 326, 326, 329, 329, 329, 342, 342, 342, 360, 360, 375, 378, 378, 378, 383, 383, 383, 385, 385, 385, 394, 402, 402, 402, 409, 409, 418, 418, 418, 446, 446, 446, 476, 476, 476, 489, 489, 489, 492, 492, 492, 519, 519, 519, 542, 542, 547, 566, 566, 566, 609, 609, 609, 609, 626, 626, 626, 683, 683, 683, 689, 689, 689, 709, 709, 748, 748, 748, 755, 788, 788, 788, 788, 842, 842, 886, 886, 886, 906, 932, 932, 932, 941, 941, 941, 961, 961, 962, 962, 962, 985, 985, 985, 1046, 1063, 1063, 1063, 1100, 1100, 1100, 1143, 1143, 1143, 1173, 1194, 1194, 1224, 1224, 1224, 1330, 1330, 1330, 1384, 1384, 1392, 1392, 1392], "highest_longitudinal_frequency_at_gamma_cm-1": 1425, "frequencies_at_zone_boundary_cm-1": {"L": [101, 101, 114, 114, 147, 147, 147, 154, 160, 160, 162, 186, 186, 187, 190, 190, 193, 209, 211, 211, 219, 229, 230, 230, 238, 238, 251, 256, 256, 268, 268, 287, 293, 293, 299, 307, 307, 309, 316, 317, 317, 329, 329, 336, 353, 353, 353, 362, 362, 370, 378, 378, 384, 386, 394, 394, 404, 404, 411, 414, 414, 421, 421, 423, 428, 440, 447, 447, 457, 457, 467, 480, 485, 485, 495, 495, 503, 519, 519, 534, 534, 542, 546, 546, 547, 561, 603, 616, 616, 631, 637, 637, 661, 678, 682, 682, 688, 694, 694, 725, 725, 730, 754, 759, 759, 775, 804, 804, 814, 814, 830, 861, 905, 905, 906, 921, 921, 936, 940, 940, 951, 951, 962, 962, 975, 981, 981, 990, 997, 1053, 1058, 1058, 1092, 1106, 1106, 1139, 1148, 1157, 1157, 1159, 1200, 1200, 1218, 1218, 1276, 1329, 1332, 1332, 1383, 1383, 1390, 1390, 1423], "X": [114, 124, 134, 138, 138, 142, 146, 146, 155, 163, 163, 164, 181, 193, 196, 204, 216, 216, 217, 221, 226, 229, 233, 236, 236, 238, 240, 252, 267, 274, 281, 287, 292, 294, 294, 297, 303, 306, 307, 307, 323, 323, 331, 333, 335, 349, 350, 350, 370, 370, 376, 378, 379, 383, 389, 396, 396, 400, 411, 416, 420, 421, 425, 429, 436, 440, 441, 447, 450, 457, 466, 471, 479, 481, 502, 504, 505, 508, 513, 524, 532, 544, 546, 554, 560, 570, 595, 599, 608, 616, 643, 656, 668, 674, 675, 682, 700, 706, 708, 724, 727, 744, 747, 751, 761, 761, 788, 793, 826, 837, 860, 862, 864, 869, 932, 937, 937, 938, 939, 941, 949, 950, 959, 961, 965, 979, 981, 982, 989, 1051, 1054, 1054, 1110, 1113, 1115, 1122, 1150, 1156, 1157, 1158, 1194, 1211, 1224, 1225, 1262, 1327, 1331, 1334, 1378, 1387, 1395, 1396, 1416]}, "dispersion_cm-1": {"(ζ, 0, 0)": {"ζ = 0": [0, 0, 0, 130, 130, 132, 157, 157, 157, 167, 167, 167, 179, 179, 183, 183, 185, 196, 196, 198, 198, 198, 206, 227, 227, 227, 257, 257, 263, "…", 1330, 1330, 1330, 1384, 1384, 1392, 1392, 1425], "ζ = 1/2*": [75, 77, 112, 130, 135, 142, 147, 155, 157, 160, 164, 167, 179, 180, 183, "…", 1381, 1390, 1390, 1394, 1422], "ζ = 1": [114, 124, 134, 138, 138, 142, 145, 146, 155, 163, 163, 164, 181, 193, 196, "…", 1378, 1387, 1395, 1396, 1416]}, "(ζ, ζ, 0)": {"ζ = 0": [0, 0, 0, 130, 130, 132, 157, 157, 157, 167, 167, 167, 179, 179, 183, 183, 185, 196, 196, 198, 198, 198, 206, 227, 227, 227, 257, 257, 263, "…", 1330, 1330, 1330, 1384, 1384, 1392, 1392, 1425], "ζ = 1/2*": [93, 107, 127, 133, 139, 142, 146, 157, 159, 161, 167, 174, 177, 183, 188, "…", 1383, 1385, 1388, 1395, 1420], "ζ = 1": [114, 124, 134, 138, 138, 142, 145, 146, 155, 163, 163, 164, 181, 193, 196, "…", 1378, 1387, 1395, 1396, 1416]}, "(ζ, ζ, ζ)": {"ζ = 0": [0, 0, 0, 130, 130, 132, 157, 157, 157, 167, 167, 167, 179, 179, 183, 183, 185, 196, 196, 198, 198, 198, 206, 227, 227, 227, 257, 257, 263, "…", 1330, 1330, 1330, 1384, 1384, 1392, 1392, 1425], "ζ = 1/4*": [61, 62, 106, 126, 133, 141, 149, 152, 160, 161, 163, 177, 181, 182, 183, "…", 1384, 1384, 1390, 1391, 1424], "ζ = 1/2": [101, 101, 113, 113, 147, 147, 147, 154, 160, 160, 162, 186, 186, 187, 190, 190, 193, 209, 211, 211, 219, 229, "…", 1329, 1332, 1332, 1383, 1383, 1390, 1390, 1423]}}, "density_of_states": {"bin_width_cm-1": 100, "percent_of_modes": [1, 10, 12, 14, 13, 7, 7, 6, 4, 10, 3, 5, 3, 5, 1]}, "mean_frequency_cm-1": 607, "mean_frequency_by_element_cm-1": {"Li": 345, "B": 875, "O": 596, "Cl": 159}, "debye_temperature_of_the_mean_frequency_K": 1164, "widest_gap_cm-1": 47, "branch_groups": [{"branches": 132, "range_cm-1": [0, 1064], "kinetic_energy_percent": {"O": 52, "Li": 23, "B": 21}}, {"branches": 8, "range_cm-1": [1076, 1173], "kinetic_energy_percent": {"B": 60, "O": 39}}, {"branches": 4, "range_cm-1": [1194, 1231], "kinetic_energy_percent": {"B": 80, "O": 20}}, {"branches": 1, "range_cm-1": [1259, 1280], "kinetic_energy_percent": {"B": 76, "O": 24}}, {"branches": 3, "range_cm-1": [1327, 1334], "kinetic_energy_percent": {"B": 75, "O": 25}}, {"branches": 4, "range_cm-1": [1378, 1399], "kinetic_energy_percent": {"B": 70, "O": 29}}, {"branches": 1, "range_cm-1": [1414, 1425], "kinetic_energy_percent": {"B": 71, "O": 29}}], "zero_point_energy_meV_per_atom": 112.8, "vibrational_free_energy_meV_per_atom": {"50 K": 113, "100 K": 112, "200 K": 108, "298 K": 99, "600 K": 45, "1000 K": -76}, "vibrational_entropy_J_per_K_mol_atoms": {"50 K": 0.3, "100 K": 1.7, "200 K": 6.3, "298 K": 11.0, "600 K": 23.1, "1000 K": 34.3}, "isochoric_heat_capacity_J_per_K_mol_atoms": {"50 K": 0.9, "100 K": 3.9, "200 K": 9.7, "298 K": 13.9, "600 K": 20.4, "1000 K": 23.0}, "isochoric_specific_heat_at_298_K_J_per_g_K": 1.02, "mean_on_site_force_constant_N_per_m": {"Li": 54, "B": 573, "O": 428, "Cl": 58}, "rms_displacement_along_one_axis_at_298_K_Å": {"Li": 0.118, "B": 0.068, "O": 0.071, "Cl": 0.099}, "rms_displacement_along_one_axis_at_0_K_Å": {"Li": 0.088, "B": 0.051, "O": 0.051, "Cl": 0.056}}, "ground_state": {"method": "r²SCAN", "program": "dft", "energy_above_hull_meV_per_atom": 0, "magnetic_order": "none"}, "notes_on_the_results": {"notes": ["The zone's boundary is listed only where a wave doubles the cell. The softest mode there has 54% of its kinetic energy on O, 20% on B, 16% on Cl and 10% on Li, and moves the atoms mostly across the wavevector."]}, "run_times": {"this_property": ["r²SCAN single point (51 atoms, 32 k-points): 24 s on 4 vCPUs (AMD EPYC).", "r²SCAN single point, 120 runs: from 9 s (51 atoms, 32 k-points) to 60 s (102 atoms, 16 k-points) on 16 vCPUs, summing to 46 min.", "r²SCAN DFPT permittivity and Born charges with their ground state (51 atoms, 3×3×3 k-mesh, further k-points of its own for the field's response): 21 s on 16 vCPUs (Intel Xeon).", "phonopy, phonon spectrum and thermal properties from given force constants (51 atoms): 29 s on 4 vCPUs (Intel Xeon).", "phonopy, phonon density of states from given force constants (51 atoms): 5 s on 4 vCPUs (Intel Xeon).", "phonopy, phonon dispersion from given force constants (51 atoms): 3 s on 4 vCPUs (Intel Xeon).", "Together these used 12 vCPU-hours."]}}